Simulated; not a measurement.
{"formula": "CaEuPBr", "space_group": "R3m", "property": "electric field gradients and quadrupole couplings", "method": {"name": "r²SCAN+rVV10", "program": "dft", "known_error": "In our tests on 74 crystals, none a known magnet or with a U, 83 quadrupole couplings lay typically 10% from the measured ones, but small ones can be far off, and in four salts with nearly degenerate d orbitals Fe's Mössbauer splittings were mostly 1.6 to 3 times too large."}, "notes": ["The gradients are for atoms at rest. Vzz is the tensor's principal value of largest size. A coupling is the size of eQVzz/h, for the isotope's tabulated quadrupole moment Q (Stone, IAEA, INDC(NDS)-0833, 2021).", "Spin–orbit coupling is left out, which can move the gradients at and beside Eu. In our tests it moved some heavy elements' by next to nothing, and Bi's in Bi₂Se₃ by over half.", "We haven't compared a gradient at Eu with measurement, so the known error doesn't cover it.", "The gradients are those of the magnetic state, whose order, uneven filling of the orbitals or slight distortion can give a site a gradient or an asymmetry that the structure's symmetry forbids. Where it makes a site's atoms differ, the largest is given. An NQR line leaves out the hyperfine field of that order, which would split it.", "The remaining notes are on the crystal's structure and ground state.", "r²SCAN can make the volume of a compound of divalent Eu 5% too small."], "caution": "Some of these results are doubtful; see the notes after them.", "values": {"sites": {"Ca": {"Vzz_1e21_V_per_m2": 1.75, "asymmetry": 0.0, "isotope": "43Ca", "quadrupole_coupling_size_MHz": 1.73, "highest_NQR_line_MHz": 0.371}, "Eu": {"Vzz_1e21_V_per_m2": 6.09, "asymmetry": 0.0, "isotope": "151Eu", "quadrupole_coupling_size_MHz": 133, "highest_NQR_line_MHz": 39.9}, "P": {"Vzz_1e21_V_per_m2": 1.44, "asymmetry": 0.0}, "Br": {"Vzz_1e21_V_per_m2": -1.95, "asymmetry": 0.0, "Vzz_axis": "along c", "isotope": "79Br", "quadrupole_coupling_size_MHz": 14.6, "highest_NQR_line_MHz": 7.29}}}, "structure": {"cell": {"a": 4.25, "c": 21.191}, "sites": [["Ca", "3a", 0, 0, 0], ["Eu", "3a", 0, 0, 0.4736], ["P", "3a", 0, 0, 0.7343], ["Br", "3a", 0, 0, 0.239]], "relaxed_in": "r²SCAN+rVV10", "starting_structure": "a calculated one from the Open Quantum Materials Database"}, "ground_state": {"method": "r²SCAN+rVV10", "program": "dft", "energy_above_hull_meV_per_atom": 8, "magnetic_order": "ferromagnetic", "kind_of_order_is_decided_in_this_method": false}, "notes_on_the_results": {"notes": ["By Löwdin's projections, Br's p orbital along the axis of Vzz holds 1.79 electrons, and the two across it 1.80 each on average. These counts move charge from anions to cations, so they compare only between sites with like neighbours, and to about 0.03 electron. In our tests an imbalance of under 0.2 electron followed the gradient poorly.", "At Ca, Eu and P, a coarser mesh of k-points may change the gradient by up to a quarter, or by 0.04 × 10²¹ V/m² where it is small.", "The remaining notes are on the crystal's structure and ground state.", "The magnetic order is undecided, since the lowest states are too close to rank with confidence.", "r²SCAN puts europium's filled 4f states too high, which often closes a gap, and then makes its magnetic order unreliable. In that functional the crystal's electrons nearly fill whole bands, so the real one may well be a semiconductor.", "r²SCAN+rVV10 can choose the wrong magnetic order in a metal."]}, "run_times": {"this_property": ["r²SCAN+rVV10 single point with electric field gradients, 2 runs (4 atoms, spin-polarised): 62 s (4,000 k-points) and 2.4 min (8,788 k-points) on 16 vCPUs (Intel Xeon).", "r²SCAN+rVV10 single point (4 atoms, 2,048 k-points, spin-polarised): 39 s on 16 vCPUs (Intel Xeon).", "Together these used 66 vCPU-minutes."]}}